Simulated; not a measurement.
{"material": "amorphous Si oxynitride with 55% N", "nominal_atomic_percent": {"N": 33.59, "O": 27.48, "Si": 38.93}, "how_its_cells_were_made": "The learned potential PET-MAD-S 1.6 cooled 6 melts of about 101 atoms (starting temperature 3900 to 4200 K) at 85 to 92 K/ps, with its pressure corrected to DFT's, to 45% of their starting temperature, and then to 300 K in a few ps. VASP, in r²SCAN+rVV10 without spin, then relaxed each glass's atoms and volume at 0 K. Springs kept the hot anions from pairing. So fast a quench leaves more disorder than a real glass has, and the composition may really crystallise or unmix.", "cell": "Number 6 of 6. One cell's values scatter about the glass's.", "atoms_in_the_cell": {"N": 34, "O": 27, "Si": 39}, "structure": {"method": "A learned potential's quench, last relaxed in r²SCAN+rVV10 by our DFT code.", "cubic_cell_side_angstrom": 10.797, "positions_angstrom": {"N": [[7.99, 1.24, 8.47], [0.22, 4.03, 2.8], [4.77, 5.63, 5.83], [0.06, 0.43, 8.79], [5.38, 3.56, 8.98], [6.13, 8.12, 5.87], [10.05, 8.92, 3.19], [9.04, 9.27, 7.76], [1.06, 10.75, 0.24], [3.37, 10.66, 1.78], [1.83, 1.04, 6.7], [3.48, 3.32, 6.46], [4.37, 1.22, 7.92], [4.18, 6.54, 10.3], [4.67, 7.95, 7.87], [6.32, 3.57, 6.67], [7.76, 2.2, 2.57], [6.37, 3.82, 3.81], [1.04, 3.13, 4.92], [9.48, 6.73, 9.09], [1.5, 8.41, 1.48], [8.45, 4.83, 2.21], [10.49, 10.32, 5.73], [0.17, 8.55, 9.7], [3.15, 4.22, 10.71], [0.39, 7.6, 6.92], [10.72, 6.57, 1.56], [5.97, 6.17, 1.91], [6.31, 6.1, 8.17], [1.42, 6.42, 9.77], [6.01, 3.61, 0.94], [8.39, 4.08, 8.49], [2.79, 1.78, 4.05], [8.01, 9.56, 9.88]], "O": [[9.06, 3.54, 4.68], [2.11, 5.71, 5.87], [7.38, 8.3, 3.56], [4.23, 8.13, 1.82], [1.05, 2.52, 10.17], [4.86, 10.29, 3.62], [7.57, 5.51, 10.53], [10.06, 2.21, 6.99], [4.91, 1.8, 2.55], [1.16, 7.4, 4.16], [1.96, 2.42, 1.75], [10.0, 4.58, 10.79], [10.46, 5.57, 5.2], [5.99, 9.9, 1.15], [1.3, 10.39, 3.21], [9.66, 1.46, 0.64], [8.24, 10.44, 2.07], [8.94, 7.89, 5.5], [7.26, 5.9, 5.17], [6.4, 10.1, 7.63], [2.46, 9.97, 8.6], [3.93, 9.97, 6.37], [3.19, 5.39, 8.14], [6.05, 7.89, 10.48], [8.17, 8.13, 1.17], [3.87, 1.95, 10.76], [10.01, 0.95, 3.32]], "Si": [[0.09, 1.22, 10.4], [0.46, 7.77, 2.73], [5.32, 7.11, 9.18], [1.81, 10.1, 1.65], [3.86, 0.78, 3.17], [10.07, 4.94, 1.62], [7.43, 7.54, 4.99], [8.71, 2.51, 7.88], [8.49, 8.91, 2.57], [6.98, 5.09, 1.22], [9.18, 8.47, 9.25], [1.11, 10.05, 9.47], [5.5, 6.83, 6.8], [8.92, 5.2, 9.71], [7.8, 10.41, 8.34], [10.56, 4.12, 4.49], [0.34, 7.11, 8.59], [2.93, 5.56, 9.73], [6.12, 4.65, 5.28], [6.12, 2.77, 2.42], [6.65, 4.4, 8.18], [0.17, 0.8, 7.06], [10.66, 10.38, 3.97], [3.36, 5.0, 6.56], [3.19, 0.2, 7.45], [4.77, 3.34, 10.55], [1.52, 2.81, 3.26], [2.36, 2.3, 5.66], [4.84, 2.71, 7.5], [8.91, 1.1, 2.09], [5.28, 9.23, 6.89], [4.69, 9.64, 2.1], [8.06, 3.67, 3.43], [7.07, 9.01, 0.34], [4.97, 6.98, 0.97], [0.85, 6.61, 5.55], [9.9, 8.81, 6.41], [2.43, 2.72, 0.22], [0.79, 7.4, 0.29]]}}, "density": {"method": "The volume that VASP's r²SCAN+rVV10 gave after the learned potential's quench.", "known_error": "It was 4% from the measured density (root mean square) in 45 oxide glasses and dense films.", "g_per_cm3": 2.64}, "thermal_conductivity": {"method": "Calculated by the harmonic theory of Allen and Feldman, in r²SCAN+rVV10 without spin, by our plane-wave PAW DFT code. That relaxed the cell's atoms again at its volume, to 0.003 eV/Å, and found its force constants by perturbation theory, at 500 eV and Γ. They were interpolated to 4×4×4 wavevectors, with the long-ranged forces of the Born charges. A mode's diffusivity sums its couplings to the others by the heat flux, and we gave that sum's delta function a Gaussian's standard deviation of 1.7 meV, which is four spacings of the lower half of the modes. The modes have Bose–Einstein statistics, and the structure is frozen at every temperature. Anharmonicity, the long free paths of sound waves, any electrons' heat and a film's interfaces are left out.", "known_error": "It usually reads low, and it failed its check on films. For about 55 bulk oxide glasses at room temperature, it gave a median 0.8 of the measured value, and 0.65 to 1.1 for eight in ten. About a quarter of those were measured as diffusivities, which we multiplied by our own heat capacities. For 19 oxide and nitride films the median was 0.8 too, but that range was 0.5 to 1.6, and it predicted the changes between one laboratory's films no better than assuming none. In–Zn and In–Ga–Zn oxides read 0.45 to 0.75, and no oxide of Hf or Zr could be checked. Other temperatures are nearly unchecked, and the cold values can be much lower still, as Si₃N₄'s was at 100 K.", "at_300_k_w_per_m_k": 1.1, "along_x_y_and_z_at_300_k_w_per_m_k": [1.12, 1.07, 1.12], "by_temperature_w_per_m_k": {"100 K": 0.439, "150 K": 0.68, "200 K": 0.862, "250 K": 0.999, "300 K": 1.1, "400 K": 1.25, "500 K": 1.34, "600 K": 1.39}}, "dielectric_response": {"method": "Perturbation theory in r²SCAN+rVV10 by our DFT code, on a shifted 2×2×2 mesh, with the ions' part from the harmonic modes at Γ. One soft mode can dominate that part in a cell.", "known_error": "These weren't themselves checked against measurements. In 356 oxide cells both constants were a median 2% above those of a method in VASP, whose static constant erred by about 25% against measured oxides. That one was 1.6 to 1.8 times too high for five of nine films with much La or Zr, and only 0.4 to 0.6 of the four highest measured constants, those of Nb₂O₅, SrTa₂O₆, LaLuO₃ and a bismuth borate.", "electronic_dielectric_constant": 3.12, "static_dielectric_constant": 6.01, "mean_born_charges_e": {"N": -2.17, "O": -1.86, "Si": 3.18}}, "run_times": ["r²SCAN+rVV10 relaxation, perturbation theory with a field and Allen–Feldman sums in our DFT code (100 atoms): 387 s on 16 vCPUs (AMD EPYC)."]}